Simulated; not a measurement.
{"formula": "Rb3Mn2Cl7", "space_group": "I4/mmm", "property": "Bader charges", "method": {"name": "r²SCAN+U+rVV10 (U = 1.7 eV on Mn), with Bader's analysis of the density", "program": "our DFT code", "known_error": "In our tests on over 100 crystals, our DFT code's and VASP's mean charges of an element differed by 0.01 e in the median, and by about 0.3 e at most, in perchlorates, where our DFT code's match a calculation with all the electrons."}, "notes": ["A Bader charge is not an oxidation state: in a salt it's usually smaller, and in an alloy it also counts how the atoms share the space.", "Our own script averages the atoms' charges, and gives any maximum of the density on a bond between two like atoms of a non-metal or metalloid to those atoms.", "The remaining notes are on the crystal's structure and ground state.", "In our tests on five chlorides and bromides, the gap in r²SCAN with a U was up to 1.5 eV too narrow.", "r²SCAN+U+rVV10 can choose the wrong magnetic order, or give one to a crystal that really has none."], "caution": "The crystal's structure or ground state is in some doubt; see the notes after the results.", "structure": {"cell": {"a": 5.03, "c": 26.048}, "sites": [["Rb", "2a", 0, 0, 0], ["Rb", "4e", 0, 0, 0.1815], ["Mn", "4e", 0, 0, 0.4015], ["Cl", "2b", 0, 0, 0.5], ["Cl", "4e", 0, 0, 0.3057], ["Cl", "8g", 0, 0.5, 0.0947]], "relaxed_in": "r²SCAN+U+rVV10 (U = 1.7 eV on Mn)", "starting_structure": "a calculated one from the Materials Project"}, "values": {"mean_charges_e": {"Rb": 0.88, "Mn": 1.46, "Cl": -0.79}, "mean_basin_volumes_Å3": {"Rb": 27.9, "Mn": 11.0, "Cl": 31.2}}, "ground_state": {"method": "r²SCAN+U+rVV10", "program": "our DFT code", "energy_above_hull_meV_per_atom": 0, "magnetic_order": "antiferromagnetic"}, "notes_on_the_results": {"notes": ["The remaining notes are on the crystal's structure and ground state.", "Learned potentials relaxed some other structures of this formula and put them higher, and DFT didn't calculate them, so one may still be lower."]}, "run_times": {"this_property": ["Our DFT code, r²SCAN+U+rVV10 single point with Bader charges (24 atoms, 64 k-points, spin-polarised): 50 s on 16 vCPUs (AMD EPYC)."]}}